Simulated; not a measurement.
{"series": "Capture at the levels of Ge_Si–Si_N in β-Si₃N₄", "what_changes": "the charge", "about": "These values are gathered from the members' own records, and the series may have further members that aren't given here. A pair of members is compared in the methods that have both. The methods disagree on it if two put it in opposite orders, each by more than any stated margin, and it's otherwise too close to tell if one is within that margin. Signs are counted likewise. A percentage is null where the mean size is within the margin. Agreement between methods doesn't show that they're right.", "quantities": [{"quantity": "the level above the valence band, in eV"}, {"quantity": "the mean of the two charges' relaxation energies, in eV"}, {"quantity": "the classical barrier to capturing a hole, in eV, where the level is in the gap and the curves give one under 2.5"}]}